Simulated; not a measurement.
{"formula": "TiAg", "space_group": "P4/nmm", "property": "relaxed structure and ground state", "method": {"name": "r²SCAN", "program": "VASP 6.6.1", "in_general": "The crystal is relaxed with density functional theory in VASP, a plane-wave PAW code, using r²SCAN, a meta-GGA functional, with spin. DFT starts from a learned potential's guess (PET-MAD or PET-OMat) where that lies near the starting structure, and from the starting structure too where the guess goes far. A few collinear magnetic orders are tried wherever a moment survives, and the relaxation keeps the starting symmetry unless such an order lowers it. All this is at 0 K, for perfectly ordered crystals, without zero-point energy, spin–orbit coupling, a Hubbard U or long-range dispersion forces. VASP gives the energies, forces and stresses, and our own optimiser moves the atoms and the cell, with the stress corrected for the finite cutoff."}, "structure": {"origin_choice": 2, "cell": {"a": 2.897, "c": 8.168}, "sites": [["Ti", "2c", 0.25, 0.25, 0.1156], ["Ag", "2c", 0.25, 0.25, 0.6276]], "relaxed_in": "r²SCAN", "starting_structure": "a calculated one from the Materials Project", "before_relaxation": {"space_group": "P4/nmm", "origin_choice": 2, "cell": {"a": 2.904, "c": 8.133}, "sites": [["Ti", "2c", 0.25, 0.25, 0.1165], ["Ag", "2c", 0.25, 0.25, 0.6267]]}}, "values": {"volume_Å3_per_atom": 17.14, "density_g_per_cm3": 7.54, "formation_energy_eV_per_atom": -0.056, "cohesive_energy_eV_per_atom": 3.82, "band_gap_eV": 0.0, "magnetic_order": "none"}, "notes_on_the_results": {"notes": ["Relaxed TiAg: space group P4/nmm, 4 atoms in the primitive cell, 17.14 Å³ per atom, 7.54 g/cm³", "Neighbours: Ti has 8 Ti (4 at 2.79 and 4 at 2.90 Å) and 4 Ag at 2.93 Å [cuboctahedron]. Ag has 8 Ag (4 at 2.90 and 4 at 2.92 Å) and 4 Ti at 2.93 Å [cuboctahedron].", "Formation energy: −0.056 eV per atom, from ω-Ti (space group P6/mmm, lower in r²SCAN than its usual form) and fcc Ag (space group Fm-3m).", "Cohesive energy: 3.82 eV per atom, from free atoms. The elements' own are Ti 4.67, Ag 2.87.", "Magnetism: no moments. No lower state came from starting with parallel spins.", "Band gap (r²SCAN): none, so it is a metal. The density of states at the Fermi level, averaged over about 0.1 eV, is 0.34 per eV per atom."]}, "run_times": {"this_calculation": ["VASP, r²SCAN single point, 3 runs (4 atoms, light settings): from 34 s (324 k-points) to 74 s (324 k-points, spin-polarised) on 4 vCPUs (Intel Xeon), summing to 2.5 min.", "The learned potential PET-OMat, finite-difference Hessian to precondition DFT's relaxation, 2 runs (4 atoms): 6 to 8 s each on 4 vCPUs.", "VASP, r²SCAN relaxation (4 atoms, 294 k-points, 3 steps): 1.7 min on 4 vCPUs (Intel Xeon).", "VASP, r²SCAN relaxation (4 atoms, 1,568 k-points, 3 steps): 3.3 min on 16 vCPUs (AMD EPYC).", "VASP, r²SCAN single point with band energies (4 atoms, 726 k-points, bands at 164 k-points): 2.2 min on 4 vCPUs (Intel Xeon).", "Together these used 80 vCPU-minutes."]}}